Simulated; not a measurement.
{"formula": "K2Sb4O11", "space_group": "C2/m", "property": "orbital make-up of the electronic states", "method": {"name": "r²SCAN, with Löwdin's projections of the states", "program": "our DFT code", "known_error": "In our tests on 61 crystals, our DFT code and VASP agreed within 0.05 eV on a centre and 1 point on a share nine times in ten, but another choice of orbitals often changes a share by 10 to 60% of itself, and typically moves a centre by 0.1 eV, or by 0.3 for an early metal's d and 0.7 for a metal's p."}, "notes": ["Our DFT code projects the states on free atoms' orbitals, made orthogonal by Löwdin's method, and our own script averages over energy, so counts and shares are approximate.", "A shell's centre is the mean energy of the middle 80% of its filled states, over all its element's atoms, and its marks are the means around their 10% and 90% points. Its count includes its share of the bonds, so a formally empty shell has one too.", "What a shell has below the lowest energy that is counted, as in the 2s bands of N, O and F, is left out, so its count can be short.", "Energies are from the valence-band top, and states are counted down to −12 eV, or −17 for K 3p and Sb 5s. A shell may have gaps between its marks, so its centre is a mean and needn't be a level. Weight in a distant band can pull a mark far out, and the centre too.", "The shares of the highest filled and the lowest empty state are means over any states that are degenerate with them. Those within 0.3 eV can differ, since a flatter band nearby can outweigh that state.", "The rest of the states lies in shells that aren't named, such as most elements' outer s, or in no orbital, as between the atoms. At the lowest empty state it is so large that the named shells are a poor description. Most metals' empty p shells aren't projected on, so their neighbours' counts and shares take in part of that weight.", "These states are calculated without spin–orbit coupling, which would split Sb 5p.", "The remaining notes are on the crystal's structure and ground state.", "The gap in r²SCAN is typically 20 to 30% too narrow, by our tests."], "structure": {"cell": {"a": 19.522, "b": 7.572, "c": 7.194, "beta": 94.77}, "sites": [["K", "4i", 0.0132, 0, 0.2623], ["K", "4i", 0.2424, 0, 0.0042], ["Sb", "4i", 0.4244, 0, 0.3842], ["Sb", "4i", 0.4282, 0, 0.9033], ["Sb", "8j", 0.1746, 0.2424, 0.4343], ["O", "4g", 0, 0.3282, 0], ["O", "4i", 0.1615, 0, 0.3534], ["O", "4i", 0.3331, 0, 0.4922], ["O", "4i", 0.3821, 0, 0.1346], ["O", "4i", 0.4765, 0, 0.6557], ["O", "8j", 0.0877, 0.2446, 0.5671], ["O", "8j", 0.1297, 0.3037, 0.1878], ["O", "8j", 0.2355, 0.2116, 0.6674]], "relaxed_in": "r²SCAN", "starting_structure": "a calculated one from the Materials Project"}, "values": {"filled_shells": {"K 3p": {"electrons_per_atom": 6.0, "centre_eV": -11.43, "lower_mark_eV": -11.7, "upper_mark_eV": -11.2}, "Sb 5s": {"electrons_per_atom": 0.7, "centre_eV": -7.83, "lower_mark_eV": -9.1, "upper_mark_eV": -4.9}, "Sb 5p": {"electrons_per_atom": 1.1, "centre_eV": -4.28, "lower_mark_eV": -6.4, "upper_mark_eV": -2.3}, "O 2p": {"electrons_per_atom": 5.1, "centre_eV": -2.0, "lower_mark_eV": -5.8, "upper_mark_eV": -0.3}}, "shares_within_0.3_eV_of_the_valence_band_top_percent": {"O 2p": 98, "the rest": 2}, "shares_within_0.3_eV_of_the_conduction_band_bottom_percent": {"Sb 5s": 35, "O 2p": 26, "Sb 5p": 2, "the rest": 37}, "shares_of_the_highest_filled_state_percent": {"O 2p": 98, "the rest": 1}, "shares_of_the_lowest_empty_state_percent": {"Sb 5s": 34, "O 2p": 23, "Sb 5p": 2, "the rest": 41}}, "ground_state": {"method": "r²SCAN", "program": "our DFT code", "energy_above_hull_meV_per_atom": 0, "magnetic_order": "none"}, "notes_on_the_results": {"notes": ["The highest energy at which K 3p holds most of the states is −11.16 eV, and the next band begins 1.80 eV above that."]}, "run_times": {"this_property": ["Our DFT code, r²SCAN single point with density of states (34 atoms, 4×4×4 k-mesh, 8×8×8 k-mesh for the density of states): 2.6 min on 16 vCPUs (AMD EPYC)."]}}